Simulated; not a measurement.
{"formula": "Pr(OH)3", "space_group": "P6_3/m", "property": "Seebeck coefficient against doping and temperature", "of": {"carriers": "holes"}, "method": {"name": "Boltzmann equation at a constant relaxation time, on r²SCAN's bands with spin–orbit coupling", "program": "VASP 6.6.1 and BoltzTraP2 26.3.1", "known_error": "In our only tests with gaps over 1 eV in r²SCAN, on three oxides and TiCoSb, whose gaps reach 2.2 eV, it fell short of all 14 measured coefficients, typically by a third."}, "notes": ["The bands are VASP's, with its own PAW files, since our DFT code can't give spin–orbit coupling with the PAW files that we made to hold 4f in the core. So their gap without the coupling can differ from the ground state's.", "BoltzTraP2 interpolated the bands from 72 k-points that symmetry leaves distinct, and misses further points near the edges by about 1 meV.", "Each mass is that of one parabolic band with as many holes and the same conductivity or Seebeck coefficient.", "The values without an axis are for grains of all orientations side by side.", "While one sign of carrier conducts, the coefficient depends on how the relaxation time changes with energy, and not on its length. The second set of values has scattering in proportion to the density of states, which in doped crystals missed measurements by more, nearly always falling short, and sometimes had the wrong sign.", "Doping only moves the Fermi level in the static crystal's bands, which is crude at 10²¹ per cm³. Phonon drag and polarons are left out, and whether the crystal can be so doped or so heated isn't calculated.", "The remaining notes are on the crystal's structure and ground state.", "Pr is calculated as trivalent, with its 4f electrons held in the core, so their moment and levels are left out. Its PAW file is pslibrary's, regenerated with an added f projector that was set by agreement with VASP.", "Pr's filled 4f level can really lie above the anions' bands, and narrow the gap greatly.", "The gap in r²SCAN is usually too narrow, unless a real 4f level lies inside it."], "caution": "Some of these results are doubtful; see the notes after them.", "structure": {"cell": {"a": 6.494, "c": 3.773}, "sites": [["Pr", "2c", "1/3", "2/3", 0.25], ["O", "6h", 0.3921, 0.0819, 0.25], ["H", "6h", 0.2749, 0.1313, 0.25]], "relaxed_in": "r²SCAN", "starting_structure": "a calculated one from the Materials Project"}, "values": {"net_doping_per_cm3": [1e+18, 1e+19, 1e+20, 1e+21], "seebeck_coefficient_microvolt_per_K": {"300 K": [540, 343, 162, 59], "600 K": [648, 450, 259, 114], "900 K": [719, 521, 327, 157]}, "seebeck_coefficient_with_scattering_by_density_of_states_microvolt_per_K": {"300 K": [479, 283, 106, 0], "600 K": [571, 373, 181, 29], "900 K": [633, 434, 239, 68]}, "seebeck_coefficient_by_axis_microvolt_per_K": {"a": {"300 K": [550, 353, 173, 75], "600 K": [668, 470, 279, 126], "900 K": [734, 536, 341, 163]}, "c": {"300 K": [534, 337, 154, 44], "600 K": [633, 436, 244, 101], "900 K": [706, 508, 314, 151]}}, "conductivity_over_relaxation_time_1e18_per_ohm_m_s": {"300 K": [0.021, 0.21, 1.9, 13], "600 K": [0.016, 0.16, 1.5, 11], "900 K": [0.012, 0.12, 1.2, 9.6]}, "conductivity_over_relaxation_time_by_axis_1e18_per_ohm_m_s": {"a": {"300 K": [0.012, 0.12, 1.1, 9.6], "600 K": [0.01, 0.1, 1.0, 8.6], "900 K": [0.0085, 0.085, 0.84, 7.3]}, "c": {"300 K": [0.039, 0.39, 3.6, 19], "600 K": [0.028, 0.28, 2.6, 17], "900 K": [0.02, 0.2, 1.9, 14]}}, "fermi_level_below_the_valence_band_top_eV": {"300 K": [-0.1, -0.04, 0.04, 0.18], "600 K": [-0.26, -0.14, -0.02, 0.16], "900 K": [-0.46, -0.28, -0.1, 0.12]}, "conductivity_mass_in_electron_masses": {"300 K": [1.4, 1.4, 1.5, 2.2], "600 K": [1.7, 1.8, 1.8, 2.5], "900 K": [2.3, 2.3, 2.4, 2.9]}, "seebeck_mass_in_electron_masses": {"300 K": [1.4, 1.4, 1.5, 2.0], "600 K": [1.7, 1.7, 1.7, 2.1], "900 K": [1.9, 1.9, 1.9, 2.2]}, "highest_power_factor_over_relaxation_time_1e10_W_per_m_K2_s": {"300 K": 5.1, "600 K": 15, "900 K": 24}, "doping_at_that_power_factor_per_cm3": {"300 K": 1e+20, "600 K": 8e+20, "900 K": 1e+21}, "seebeck_coefficient_at_that_power_factor_microvolt_per_K": {"300 K": 144, "600 K": 123, "900 K": 157}, "gap_of_these_bands_eV": 4.23}, "ground_state": {"method": "r²SCAN", "program": "our DFT code", "energy_above_hull_meV_per_atom": 0, "magnetic_order_without_4f_moments": "none"}, "notes_on_the_results": {"notes": ["The bands have a gap of 4.23 eV, against a gap of 4.24 eV without spin–orbit coupling. The 4f electrons of Pr are held in the core. That leaves out their moments, which would scatter the carriers, and their levels, which may lie in the gap and trap them.", "Within 0.3 eV of their top, the valence bands have maxima at Γ (one valley).", "The highest power factor is sought among the dopings of 10¹⁷ to 10²¹ per cm³ that give the coefficient the carriers' own sign, and leave the Fermi level within 0.5 eV of the gap. At 900 K it is still rising at one of those limits.", "The remaining notes are on the crystal's structure and ground state.", "Learned potentials relaxed some other structures of this formula and put them higher, and DFT didn't calculate them, so one may still be lower."]}, "run_times": {"this_property": ["VASP, r²SCAN single point, 2 runs (14 atoms): 35 s (45 k-points, light settings) and 96 s (200 k-points) on 4 vCPUs (AMD EPYC).", "VASP, r²SCAN single point with band energies (14 atoms, 96 k-points, bands at 89 k-points): 4.3 min on 4 vCPUs (AMD EPYC).", "VASP, r²SCAN+SOC single point with band energies, 2 runs (14 atoms, 96 k-points): 6.5 min (bands at 44 k-points) and 6.9 min (bands at 48 k-points) on 16 vCPUs (AMD EPYC).", "BoltzTraP2, band interpolation and Boltzmann transport (14 atoms, 7 bands, 72 irreducible k-points): 5 s on 4 vCPUs (AMD EPYC).", "BoltzTraP2, band interpolation and search for valleys (14 atoms, 7 bands, 72 irreducible k-points): 2 s on 4 vCPUs (AMD EPYC).", "Together these used 4.0 vCPU-hours."]}}